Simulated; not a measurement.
{"formula": "Ti3Nb13", "space_group": "Amm2", "property": "optical response and colour of a metal", "method": {"name": "r²SCAN", "program": "dft", "known_error": "In our tests on 21 metals, its reflectance near 633 nm missed the measured one by 4 percentage points in the median, but by 19 to 28 in copper, TiN and AuAl₂, and in an earlier test by 38 in VN."}, "notes": ["The spectrum is that of independent particles, without local fields or spin–orbit coupling. The free electrons' damping isn't calculated, but taken as 0.1 eV. The transitions between bands are smeared by 0.1 eV, and their lifetimes, which would smooth peaks and dips, are left out.", "A reflectance is a flat surface's at normal incidence, and the colour is that of its mirror reflection in daylight. They and ε are means over polarisations. The film is free-standing and has that mean ε, and the sunlight is AM1.5G. The sphere is far smaller than the wavelength, and a value for a range is a mean over photon energy.", "The lowest plasmon is taken as the first energy at which ε₁ rises through zero with an ε₂ under 2, or under 5 if that zero is sharp. The strongest peak of energy loss can lie far higher. Over 8 eV ε₁ often grazes zero, so the plasmon can be many eV wide, and another zero could have counted. Its energy hasn't been tested against measurement."], "structure": {"cell": {"a": 6.593, "b": 9.296, "c": 9.323}, "sites": [["Ti", "2a", 0, 0, 0], ["Ti", "4c", 0.2596, 0, 0.2555], ["Nb", "2a", 0, 0, 0.5038], ["Nb", "2b", 0.5, 0, 0.0017], ["Nb", "2b", 0.5, 0, 0.5057], ["Nb", "4c", 0.2505, 0, 0.7537], ["Nb", "4d", 0, 0.2472, 0.7555], ["Nb", "4e", 0.5, 0.2483, 0.7536], ["Nb", "8f", 0.2498, 0.2488, 0.5039]], "relaxed_in": "r²SCAN", "starting_structure": "a calculated one from the Alexandria database"}, "values": {"unscreened_plasma_energy_of_free_electrons_eV": 5.98, "least_unscreened_plasma_energy_over_polarisations_eV": 5.88, "polarisation_of_plasmon_and_onset": "none, as they are those of the mean ε", "lowest_plasmon_eV": 10.37, "interband_onset_eV": null, "reflectance_percent": {"450 nm": 55, "550 nm": 52, "633 nm": 55, "650 nm": 58}, "permittivity_at_633_nm": {"ε1": -4.2, "ε2": 15}, "interband_ε2": {"0.5 eV": 140, "0.75 eV": 50, "1 eV": 28, "1.25 eV": 21, "1.5 eV": 17, "2 eV": 15, "3 eV": 17, "5 eV": 15}, "plasmonic_quality_−ε1/ε2_at_633_nm": 0.29, "colour_CIELAB": {"L*": 77, "a*": 2, "b*": -2, "C*": 3}, "sunlight_absorbed_by_an_opaque_piece_percent": 31, "daylight_through_a_10_nm_film_percent": 25, "width_of_hyperbolic_range_eV": 0.0, "absorption_of_a_small_sphere_in_water_um2_per_um3": {"400 to 700 nm": 14, "700 to 1350 nm": 3.7}, "mean_interband_ε2_from_800_to_2500_nm": 40}, "ground_state": {"method": "r²SCAN", "program": "dft", "energy_above_hull_meV_per_atom": 23, "magnetic_order": "none"}, "notes_on_the_results": {"notes": ["The free electrons' plasma energy is 5.98 eV (6.2 along a, 5.9 along b and 5.9 along c). The mean ε₁ first rises through zero at 2.25 eV, but with an ε₂ of 18 that is too damped to count as a plasmon. The lowest zero that is sharp, or has little loss, is the plasmon at 10.37 eV.", "Up to 8 eV, the mean ε₂ of the transitions between bands has local peaks of 20 at 2.7 eV and 23 at 4.6 eV. It is already over 1 at 0.3 eV, the lowest energy that is looked at, so no onset is given. A clear window, in which it stays under 1 just above the plasmon, is looked for only where the plasmon lies under 5 eV.", "The absorption of a small sphere of it in water has no strong, clear peak between 0.5 and 5 eV. The sphere's plasmon needs ε₁ near −3.5 and a small ε₂.", "From 4.24 eV to 4.39 eV, ε₁ is negative for one polarisation and positive for another, and that is the widest of several such stretches. But to count as hyperbolic it has to be larger in size than ε₂ in both, and no such range is 0.05 eV wide. Within that stretch it comes nearest at 4.33 eV, where ε is −0.90 + 21i along a, −0.13 + 21i along b and 0.85 + 21i along c."]}, "run_times": {"this_property": ["r²SCAN single point with independent-particle optics (16 atoms, 200 k-points, 100-point k-mesh for the optics, 276 bands, k·p interpolation between the k-points): 4.3 min on 4 vCPUs (AMD EPYC)."]}}